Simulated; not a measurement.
{"formula": "KB21H18", "space_group": "C2", "property": "electric field gradients and quadrupole couplings", "method": {"name": "r²SCAN", "program": "dft", "known_error": "In our tests on 74 crystals, 83 quadrupole couplings of various elements lay typically 10% from the measured ones, and within 25% four times in five, though small ones can be far off."}, "notes": ["The gradients are for atoms at rest. Vzz is the tensor's principal value of largest size. A coupling is the size of eQVzz/h, for the isotope's tabulated quadrupole moment Q (Stone, IAEA, INDC(NDS)-0833, 2021). A site's number counts its element's sites in the structure's order.", "Our tests had no ²H.", "The remaining notes are on the crystal's structure and ground state.", "The gap in r²SCAN is typically 20 to 30% too narrow, by our tests."], "caution": "Some of these results are doubtful; see the notes after them.", "values": {"sites": {"K1": {"Vzz_1e21_V_per_m2": -0.91, "asymmetry": 0.52, "isotope": "39K", "quadrupole_coupling_size_MHz": 1.33, "highest_NQR_line_MHz": 0.693}, "K2": {"Vzz_1e21_V_per_m2": 0.41, "asymmetry": 0.63, "isotope": "39K", "quadrupole_coupling_size_MHz": 0.596, "highest_NQR_line_MHz": 0.317}, "B1": {"Vzz_1e21_V_per_m2": -2.14, "asymmetry": 0.66, "Vzz_axis": "at 14° to the line to its nearest atom, an H", "isotope": "11B", "quadrupole_coupling_size_MHz": 2.1, "highest_NQR_line_MHz": 1.12}, "B2": {"Vzz_1e21_V_per_m2": -1.15, "asymmetry": 0.01, "Vzz_axis": "towards a neighbouring H", "isotope": "11B", "quadrupole_coupling_size_MHz": 1.13, "highest_NQR_line_MHz": 0.565}, "B3": {"Vzz_1e21_V_per_m2": -1.05, "asymmetry": 0.3, "Vzz_axis": "towards a neighbouring H", "isotope": "11B", "quadrupole_coupling_size_MHz": 1.03, "highest_NQR_line_MHz": 0.522}, "B4": {"Vzz_1e21_V_per_m2": -1.97, "asymmetry": 0.76, "Vzz_axis": "at 14° to the line to its nearest atom, an H", "isotope": "11B", "quadrupole_coupling_size_MHz": 1.93, "highest_NQR_line_MHz": 1.05}, "B5": {"Vzz_1e21_V_per_m2": -1.13, "asymmetry": 0.29, "Vzz_axis": "towards a neighbouring H", "isotope": "11B", "quadrupole_coupling_size_MHz": 1.11, "highest_NQR_line_MHz": 0.561}, "B6": {"Vzz_1e21_V_per_m2": 0.64, "asymmetry": 0.87, "Vzz_axis": "at 87° to its shortest bond (to B)", "isotope": "11B", "quadrupole_coupling_size_MHz": 0.623, "highest_NQR_line_MHz": 0.349}, "B7": {"Vzz_1e21_V_per_m2": -1.21, "asymmetry": 0.27, "Vzz_axis": "towards a neighbouring H", "isotope": "11B", "quadrupole_coupling_size_MHz": 1.18, "highest_NQR_line_MHz": 0.599}, "B8": {"Vzz_1e21_V_per_m2": -1.07, "asymmetry": 0.01, "Vzz_axis": "towards a neighbouring H", "isotope": "11B", "quadrupole_coupling_size_MHz": 1.05, "highest_NQR_line_MHz": 0.527}, "B9": {"Vzz_1e21_V_per_m2": 0.63, "asymmetry": 0.8, "Vzz_axis": "at 89° to its shortest bond (to B)", "isotope": "11B", "quadrupole_coupling_size_MHz": 0.618, "highest_NQR_line_MHz": 0.341}, "B10": {"Vzz_1e21_V_per_m2": -1.08, "asymmetry": 0.03, "Vzz_axis": "towards a neighbouring H", "isotope": "11B", "quadrupole_coupling_size_MHz": 1.06, "highest_NQR_line_MHz": 0.53}, "B11": {"Vzz_1e21_V_per_m2": -1.12, "asymmetry": 0.29, "Vzz_axis": "towards a neighbouring H", "isotope": "11B", "quadrupole_coupling_size_MHz": 1.1, "highest_NQR_line_MHz": 0.556}, "B12": {"Vzz_1e21_V_per_m2": -1.04, "asymmetry": 0.02, "Vzz_axis": "towards a neighbouring H", "isotope": "11B", "quadrupole_coupling_size_MHz": 1.02, "highest_NQR_line_MHz": 0.511}, "B13": {"Vzz_1e21_V_per_m2": -1.01, "asymmetry": 0.34, "Vzz_axis": "towards a neighbouring H", "isotope": "11B", "quadrupole_coupling_size_MHz": 0.987, "highest_NQR_line_MHz": 0.503}, "B14": {"Vzz_1e21_V_per_m2": -2.06, "asymmetry": 0.73, "Vzz_axis": "at 14° to the line to its nearest atom, an H", "isotope": "11B", "quadrupole_coupling_size_MHz": 2.02, "highest_NQR_line_MHz": 1.1}, "B15": {"Vzz_1e21_V_per_m2": -2.13, "asymmetry": 0.69, "Vzz_axis": "at 13° to the line to its nearest atom, an H", "isotope": "11B", "quadrupole_coupling_size_MHz": 2.09, "highest_NQR_line_MHz": 1.13}, "B16": {"Vzz_1e21_V_per_m2": -1.07, "asymmetry": 0.01, "Vzz_axis": "towards a neighbouring H", "isotope": "11B", "quadrupole_coupling_size_MHz": 1.05, "highest_NQR_line_MHz": 0.523}, "B17": {"Vzz_1e21_V_per_m2": -2.13, "asymmetry": 0.68, "Vzz_axis": "at 13° to the line to its nearest atom, an H", "isotope": "11B", "quadrupole_coupling_size_MHz": 2.09, "highest_NQR_line_MHz": 1.12}, "B18": {"Vzz_1e21_V_per_m2": -2.13, "asymmetry": 0.69, "Vzz_axis": "at 13° to the line to its nearest atom, an H", "isotope": "11B", "quadrupole_coupling_size_MHz": 2.09, "highest_NQR_line_MHz": 1.12}, "B19": {"Vzz_1e21_V_per_m2": -0.96, "asymmetry": 0.41, "Vzz_axis": "towards a neighbouring H", "isotope": "11B", "quadrupole_coupling_size_MHz": 0.944, "highest_NQR_line_MHz": 0.485}, "B20": {"Vzz_1e21_V_per_m2": -1.11, "asymmetry": 0.05, "Vzz_axis": "towards a neighbouring H", "isotope": "11B", "quadrupole_coupling_size_MHz": 1.09, "highest_NQR_line_MHz": 0.546}, "B21": {"Vzz_1e21_V_per_m2": 0.62, "asymmetry": 0.8, "Vzz_axis": "at 89° to its shortest bond (to B)", "isotope": "11B", "quadrupole_coupling_size_MHz": 0.61, "highest_NQR_line_MHz": 0.336}, "H1": {"Vzz_1e21_V_per_m2": 2.02, "asymmetry": 0.03, "isotope": "2H", "quadrupole_coupling_size_MHz": 0.139, "highest_NQR_line_MHz": 0.106}, "H2": {"Vzz_1e21_V_per_m2": 2.05, "asymmetry": 0.05, "isotope": "2H", "quadrupole_coupling_size_MHz": 0.141, "highest_NQR_line_MHz": 0.108}, "H3": {"Vzz_1e21_V_per_m2": 2.02, "asymmetry": 0.03, "isotope": "2H", "quadrupole_coupling_size_MHz": 0.139, "highest_NQR_line_MHz": 0.106}, "H4": {"Vzz_1e21_V_per_m2": 2.09, "asymmetry": 0.03, "isotope": "2H", "quadrupole_coupling_size_MHz": 0.145, "highest_NQR_line_MHz": 0.11}, "H5": {"Vzz_1e21_V_per_m2": 2.0, "asymmetry": 0.03, "isotope": "2H", "quadrupole_coupling_size_MHz": 0.138, "highest_NQR_line_MHz": 0.105}, "H6": {"Vzz_1e21_V_per_m2": 2.05, "asymmetry": 0.01, "isotope": "2H", "quadrupole_coupling_size_MHz": 0.141, "highest_NQR_line_MHz": 0.106}, "H7": {"Vzz_1e21_V_per_m2": 2.01, "asymmetry": 0.03, "isotope": "2H", "quadrupole_coupling_size_MHz": 0.139, "highest_NQR_line_MHz": 0.105}, "H8": {"Vzz_1e21_V_per_m2": 2.0, "asymmetry": 0.03, "isotope": "2H", "quadrupole_coupling_size_MHz": 0.138, "highest_NQR_line_MHz": 0.105}, "H9": {"Vzz_1e21_V_per_m2": 2.01, "asymmetry": 0.03, "isotope": "2H", "quadrupole_coupling_size_MHz": 0.139, "highest_NQR_line_MHz": 0.105}, "H10": {"Vzz_1e21_V_per_m2": 2.01, "asymmetry": 0.04, "isotope": "2H", "quadrupole_coupling_size_MHz": 0.139, "highest_NQR_line_MHz": 0.105}, "H11": {"Vzz_1e21_V_per_m2": 2.0, "asymmetry": 0.03, "isotope": "2H", "quadrupole_coupling_size_MHz": 0.138, "highest_NQR_line_MHz": 0.105}, "H12": {"Vzz_1e21_V_per_m2": 2.09, "asymmetry": 0.03, "isotope": "2H", "quadrupole_coupling_size_MHz": 0.144, "highest_NQR_line_MHz": 0.11}, "H13": {"Vzz_1e21_V_per_m2": 2.14, "asymmetry": 0.01, "isotope": "2H", "quadrupole_coupling_size_MHz": 0.148, "highest_NQR_line_MHz": 0.111}, "H14": {"Vzz_1e21_V_per_m2": 1.99, "asymmetry": 0.04, "isotope": "2H", "quadrupole_coupling_size_MHz": 0.138, "highest_NQR_line_MHz": 0.105}, "H15": {"Vzz_1e21_V_per_m2": 2.01, "asymmetry": 0.03, "isotope": "2H", "quadrupole_coupling_size_MHz": 0.139, "highest_NQR_line_MHz": 0.106}, "H16": {"Vzz_1e21_V_per_m2": 2.09, "asymmetry": 0.03, "isotope": "2H", "quadrupole_coupling_size_MHz": 0.144, "highest_NQR_line_MHz": 0.109}, "H17": {"Vzz_1e21_V_per_m2": 2.06, "asymmetry": 0.04, "isotope": "2H", "quadrupole_coupling_size_MHz": 0.142, "highest_NQR_line_MHz": 0.108}, "H18": {"Vzz_1e21_V_per_m2": 2.09, "asymmetry": 0.03, "isotope": "2H", "quadrupole_coupling_size_MHz": 0.144, "highest_NQR_line_MHz": 0.109}}}, "structure": {"cell": {"a": 12.555, "b": 7.132, "c": 16.903, "beta": 95.56}, "sites": [["K", "2a", 0, -0.03, 0], ["K", "2b", 0, 0.2034, 0.5], ["B", "4c", 0.0197, 0.7564, 0.7096], ["B", "4c", 0.0359, 0.7834, 0.6093], ["B", "4c", 0.0477, 0.5541, 0.6532], ["B", "4c", 0.0717, 0.6978, 0.8393], ["B", "4c", 0.0984, 0.9474, 0.6796], ["B", "4c", 0.1187, 0.5752, 0.75], ["B", "4c", 0.1231, 0.465, 0.8456], ["B", "4c", 0.1332, 0.6286, 0.5805], ["B", "4c", 0.1513, 0.8218, 0.7663], ["B", "4c", 0.1606, 0.6372, 0.9205], ["B", "4c", 0.1632, 0.0997, 0.1755], ["B", "4c", 0.164, 0.8659, 0.5963], ["B", "4c", 0.1764, 0.8574, 0.8714], ["B", "4c", 0.1863, 0.494, 0.6608], ["B", "4c", 0.2087, 0.3362, 0.1821], ["B", "4c", 0.2104, 0.218, 0.0921], ["B", "4c", 0.2363, 0.4323, 0.791], ["B", "4c", 0.2382, 0.8984, 0.6876], ["B", "4c", 0.2402, 0.1916, 0.3678], ["B", "4c", 0.2425, 0.9818, 0.108], ["B", "4c", 0.2478, 0.1609, 0.2632], ["H", "4c", 0.0192, 0.4369, 0.3597], ["H", "4c", 0.018, 0.7298, 0.15], ["H", "4c", 0.0425, 0.8267, 0.4316], ["H", "4c", 0.0656, 0.7806, 0.2692], ["H", "4c", 0.067, 0.1039, 0.6845], ["H", "4c", 0.0658, 0.3371, 0.8565], ["H", "4c", 0.071, 0.0657, 0.1788], ["H", "4c", 0.1246, 0.629, 0.983], ["H", "4c", 0.1292, 0.5558, 0.5168], ["H", "4c", 0.1576, 0.005, 0.9], ["H", "4c", 0.1495, 0.2735, 0.0388], ["H", "4c", 0.1489, 0.4618, 0.1866], ["H", "4c", 0.1575, 0.1683, 0.3954], ["H", "4c", 0.1835, 0.9703, 0.5445], ["H", "4c", 0.2057, 0.8576, 0.0672], ["H", "4c", 0.1979, 0.5192, 0.3059], ["H", "4c", 0.2153, 0.3404, 0.6489], ["H", "4c", 0.2415, 0.7826, 0.2313]], "relaxed_in": "r²SCAN", "starting_structure": "a measured one from the Crystallography Open Database"}, "ground_state": {"method": "r²SCAN", "program": "dft", "energy_above_hull_meV_per_atom": 0, "magnetic_order": "none"}, "notes_on_the_results": {"notes": ["By Löwdin's projections, B1's p orbital along the axis of Vzz holds 0.99 electrons, and the two across it 0.65 each on average; B15's p orbital along the axis of Vzz holds 0.99 electrons, and the two across it 0.65 each on average; B18's p orbital along the axis of Vzz holds 0.99 electrons, and the two across it 0.65 each on average. These counts move charge from anions to cations, so they compare only between sites with like neighbours, and to about 0.03 electron. In our tests such counts followed large changes of a gradient, but not always those of about 10%.", "Where the asymmetry is near 1, Vzz's sign and axis say little."]}, "run_times": {"this_property": ["r²SCAN single point with electric field gradients (80 atoms, 64 k-points): 20 s on 16 vCPUs (AMD EPYC).", "r²SCAN single point (80 atoms, 64 k-points): 37 s on 16 vCPUs (AMD EPYC).", "Together these used 15 vCPU-minutes."]}}